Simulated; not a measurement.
{"formula": "Li3BO3", "space_group": "P2_1/c", "property": "point defect", "of": {"defect": "B vacancy"}, "method": {"name": "HSE06 supercell at one k-point, with the atoms held where r²SCAN left them after a search in PBEsol, and corrected for its size", "program": "VASP 6.6.1, with our DFT code for the band gap and the permittivities, and pydefect 0.10.1 for the correction"}, "notes": ["Charges from +3 to −3 were calculated, in a supercell of 112 atoms whose images lie 9.5 Å apart. There, at one mean-value k-point, away from Γ, VASP relaxed 45 defect structures with PBEsol, and then, with r²SCAN, the best at each charge that the defect held. A relaxation stops, often at its first step in the second functional, once it is predicted to gain under 4 meV more in the first or 8 meV in the second, and that gain is counted. One that runs out of steps may have up to 50 meV left. The size correction (after Kumagai and Oba) uses a static permittivity of 5.3 to 8.5 by axis.", "VASP then ran HSE06 on six of the defect's structures and on the perfect cell, with the atoms held. Those are the states that were stable in r²SCAN or might become so, and the hybrid hasn't tested any other charge. The valence-band top is the perfect cell's highest level, moved by r²SCAN's step from its k-point to the true top, and the gap of 7.3 eV is HSE06's by our DFT code.", "The remaining notes are on the crystal's structure and ground state.", "The gap in r²SCAN is typically 20 to 30% too narrow, by our tests."], "caution": "Some of these results are doubtful; see the notes after them.", "values": {"host_band_gap_eV": 7.27, "stable_charges": [2, 1, 0, -1, -3], "further_charges_may_be_stable": true, "transition_levels": [{"charges": "+2/+1", "above_valence_band_eV": 0.29, "below_conduction_band_eV": 6.98}, {"charges": "+1/0", "above_valence_band_eV": 2.42, "below_conduction_band_eV": 4.85}, {"charges": "0/-1", "above_valence_band_eV": 2.57, "below_conduction_band_eV": 4.7}, {"charges": "-1/-3", "above_valence_band_eV": 3.82, "below_conduction_band_eV": 3.45}]}, "structure": {"cell": {"a": 3.24, "b": 9.143, "c": 8.272, "beta": 101}, "sites": [["Li", "4e", 0.0087, 0.2324, 0.4826], ["Li", "4e", 0.2239, 0.0231, 0.8879], ["Li", "4e", 0.4076, 0.5729, 0.8671], ["B", "4e", 0.302, 0.1861, 0.2458], ["O", "4e", 0.1363, 0.1736, 0.7215], ["O", "4e", 0.2725, 0.0935, 0.1118], ["O", "4e", 0.4728, 0.1375, 0.4015]], "relaxed_in": "r²SCAN", "starting_structure": "a measured one from the Crystallography Open Database"}, "ground_state": {"method": "r²SCAN", "program": "our DFT code", "energy_above_hull_meV_per_atom": 0, "magnetic_order": "none"}, "notes_on_the_results": {"notes": ["As the Fermi level rises through the gap, the defect's charge goes from +2 to +1, then 0, then −1, then −3. (+2/+1) lies 0.29 eV above the valence-band top and 6.98 eV below the conduction-band bottom. (+1/0) lies 2.42 eV above the valence-band top and 4.85 eV below the conduction-band bottom. (0/−1) lies 2.57 eV above the valence-band top and 4.70 eV below the conduction-band bottom. (−1/−3) lies 3.82 eV above the valence-band top and 3.45 eV below the conduction-band bottom. It takes more than one electron at once, but there the charge −2 lies 0.03 eV higher, so near that a negative U isn't shown.", "Counting from the valence-band top, the study from r²SCAN's energies, in the same gap, has (+2/+1) at 0.35 eV; (+1/0) at 2.12 eV; (0/−1) at 2.72 eV; (−1/−2) at 3.62 eV; (−2/−3) at 4.00 eV.", "At a charge of −3, one Li atom nearby moves 2.2 Å, into the empty site, and then has 3 O at 1.79 to 1.85 Å. At a charge of −1, its 3 nearest O (at first 1.38 Å away) move by up to 0.5 Å outwards and 0.2 Å inwards, and two O have formed a bond of 1.53 Å. At a charge of 0, with one unpaired electron and 90% of the atoms' spin on two O, its 3 nearest O (at first 1.38 Å away) move by up to 0.3 Å outwards and 0.6 Å inwards, and two O have formed a bond of 1.45 Å. At a charge of +1, one O atom nearby moves 1.0 Å towards the site, and then has 2 O at 1.47 Å. At a charge of +2, with one unpaired electron and 95% of the atoms' spin on three O, one O atom nearby moves 1.1 Å, into the empty site, and then has 2 O at 1.36 Å.", "At a charge of +2, HSE06 leaves a force of 1.4 eV/Å, net of any in the perfect cell, on an atom, so that state might gain up to some tenths of an eV by relaxing.", "At a charge of −1 or above, the vacancy's holes can bond the anions around it in many ways. So further starting structures brought those anions together, or moved one towards the empty site. The most promising new structures, if any, were also relaxed in r²SCAN, and count where it finds them clearly lower. A still lower one isn't ruled out. That near the valence-band top, and at so high a charge, (+2/+1) may not lie in the gap at all, given the error of the correction for the cell's size.", "At a charge of −3 it has in effect become Li on B's site beside a vacancy of Li. No barrier to that change was calculated, so a plain vacancy may persist, with other levels. Only the nearest neighbours are listed, so longer bonds may be left out.", "The charge 0 is stable by only 0.07 eV, which is within this method's error, so it may not be stable at all. In the study in r²SCAN, the last hole at a charge of +2 is bound hardly more deeply, if at all, than one that traps itself in the perfect crystal, which gains 0.97 eV with its self-interaction avoided. So it may belong or pass to the host, and that charge may not be stable. HSE06 often makes so wide a gap too narrow, by a few tenths of an eV or, in the widest, by over 2 eV, so levels may lie further from one edge or both than is given, and one just inside the true gap may be missed."], "on_the_method": {"known_error": "This sort of defect wasn't checked systematically, but donors' levels deeper than 0.1 eV were 0.3 eV from measured ones on average, and anion vacancies' 0.5 eV."}}, "run_times": {"this_property": ["Our DFT code, r²SCAN single point (28 atoms, 48 k-points): 10 s on 4 vCPUs (AMD EPYC).", "Our DFT code, HSE06 single point (28 atoms, 20 k-points): 38 s on 16 vCPUs (AMD EPYC).", "Our DFT code, r²SCAN single point with band energies (28 atoms, 108 k-points, bands at 4 k-points): 7 s on 16 vCPUs (AMD EPYC).", "Our DFT code, r²SCAN DFPT Γ-point phonons, permittivity and Born charges with their ground state (28 atoms, 48 k-points, further k-points of its own for the field's response): 37 s on 16 vCPUs (AMD EPYC).", "pydefect, finite-size charge corrections, 51 runs: 2 to 4 s each on 4 vCPUs (AMD EPYC), summing to 2.1 min.", "Its runs, timed or not, include those on the perfect crystal, and the semilocal search for the defect's structures."]}}